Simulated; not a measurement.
{"formula": "Hf2NiRuSb2", "space_group": "I-42d", "property": "Mössbauer parameters", "of": {"nucleus": "99Ru"}, "method": {"name": "r²SCAN", "program": "dft", "known_error": "In our tests its isomer shifts missed 11 measured ones by 0.06 mm/s on average, of a range of 1.9."}, "notes": ["The parameters are for atoms at rest. Velocities are for the γ ray of 89.4 keV. The coupling is eQVzz, for the excited level's tabulated quadrupole moment Q of +231 mb (Stone, IAEA, INDC(NDS)-0833, 2021).", "The isomer shift is against Ru metal, from the density at the nucleus by a straight line that is fitted to the measured shifts of 11 sites. Four of those are complex ions, which we calculated in salts of our own choice. We haven't compared this nucleus's calculated couplings with measured ones.", "Spin–orbit coupling is left out, which can move the gradients at and beside Hf and Sb. In our tests it moved some heavy elements' by next to nothing, and Bi's in Bi₂Se₃ by over half."], "caution": "The crystal's structure or ground state is in some doubt; see the notes after the results.", "values": {"sites": {"Ru": {"isomer_shift_mm_per_s": -0.3, "quadrupole_coupling_mm_per_s": 0.03, "Vzz_1e21_V_per_m2": 0.36, "asymmetry": 0, "Vzz_axis": "along c"}}}, "structure": {"cell": {"a": 6.184, "c": 12.343}, "sites": [["Hf", "8d", 0.2479, 0.25, 0.125], ["Ni", "4a", 0, 0, 0], ["Ru", "4b", 0, 0, 0.5], ["Sb", "8d", 0.7551, 0.25, 0.125]], "relaxed_in": "r²SCAN", "starting_structure": "a calculated one from the Open Quantum Materials Database"}, "ground_state": {"method": "r²SCAN", "program": "dft", "energy_above_hull_meV_per_atom": 0, "magnetic_order": "none"}, "notes_on_the_results": {"notes": ["By Löwdin's projections, Ru's d orbitals hold 7.63 electrons, and dxy + dx²−y² − (dxz + dyz)/2 − dz² is +0.01, with z along the axis of Vzz. These counts move charge from anions to cations, so they compare only between sites with like neighbours, and to about 0.03 electron. A positive imbalance makes Vzz more positive, but uneven p orbitals, which aren't counted, often outweigh it.", "The remaining notes are on the crystal's structure and ground state.", "Without spin–orbit coupling, a narrow gap in r²SCAN of a compound of Sb, Te, Hg or Tl can be too wide as well as too narrow."]}, "run_times": {"this_property": ["r²SCAN single point with electric field gradients (12 atoms, 144 k-points): 53 s on 4 vCPUs (AMD EPYC).", "r²SCAN single point (12 atoms, 144 k-points): 72 s on 4 vCPUs (AMD EPYC).", "Together these used 8.3 vCPU-minutes."]}}